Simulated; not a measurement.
{"step": "AlH(N(CH3)2)* → AlH* + N(CH3)2*", "face": "γ-TiAl(110)", "about": "Part of a network of reactions for the thermal atomic layer deposition of TiAl on itself. The slab was cut from the crystal at rev-vdW-DF2's lattice (a = 2.808, c = 4.064 Å), and is 8.4 Å thick, with its lowest 57% of atoms held and Al outermost. Its indices are those of the usual four-atom cell, whose a is √2 times that one. In rev-vdW-DF2 it had the lowest surface energy, by only 1 to 3%, of 8 endings of 5 low-index faces that aren't polar, each in its smallest cell, at chemical potentials midway between those of the film's equilibria with its two neighbouring solids. In rev-vdW-DF2's tests of this slab with Cl, CO and an adatom, a finer k-mesh than the energies' moved an energy of adsorption by up to 0.02 eV (1.3%), a wider cell (where the site was the same) by 0.02 eV (1.4%), and more held layers by 0.09 eV (6.0%), where the percentages are of those energies' mean size. The film is taken to be this form of the crystal, though it may grow in another, or be amorphous. The clean slab has no moment in rev-vdW-DF2, but r²SCAN+rVV10 has a magnetic state that is 5 meV an atom lower, which isn't used.", "method": "Plane-wave PAW DFT in our DFT code. rev-vdW-DF2 made the structures and vibrations, from starts that learned potentials proposed, and r²SCAN+rVV10, optB88-vdW and RPBE are single points on those structures. optB88-vdW is close kin to rev-vdW-DF2, so their agreement shows little, and RPBE has no dispersion, so it binds large fragments too weakly. A star marks what is adsorbed. Each fragment is alone in its cell on a clean face, where a film that grows is crowded and rough. Energies are electronic, with no zero-point energy unless they say so. The slab is Al48Ti36, with its lowest 48 atoms held, in a cell of 1.37 nm² by 25 Å, with a dipole correction. Its k-mesh is 2×2 shifted for structures and 3×3 for energies, which are extrapolated from a Gaussian smearing of 0.2 eV. Each energy had a search for lower electronic states. rev-vdW-DF2's also tested for a magnet, and the other methods have spin only where it found one. Wavenumbers are with the slab held still, so by the reduced mass the stretch of a bond to one of its atoms is too low, by up to about half where that atom is much the lighter. Reactants and products are each at their lowest found, and apart, from runs that aren't among those timed here. Atoms count as bonded within 1.22 times the sum of their covalent radii plus 0.1 Å, and hollows of different stacking aren't told apart.", "search": "The learned potential PET-MAD began 18 scans and 40 guesses with the bonds half made, and refined the lowest, which it also tried at 24 other places. Another learned potential climbed from 32 copies of the lowest tops. DFT tried 2 of the lowest paths, and a lower one may exist. Moves between sites and conformers are taken to be faster than the step. One calculator jumped between all these structures, which is the likely cause of any warning on its trajectory's energy.", "known_errors": ["Against 15 barriers of small molecules on Ru, Rh, Ir and NiAl, derived from measurements (three are those of functionals that match molecular beams, one of them RPBE), the mean absolute error was 0.41 eV (46% of the mean size) in rev-vdW-DF2, 0.50 (55%) in r²SCAN+rVV10, 0.35 (39%) in optB88-vdW and 0.16 (18%) in RPBE. On average rev-vdW-DF2 put the 7 from the gas 0.56 eV (77%) too low, the 5 splittings on the surface 0.29 eV (31%) too low and the 3 recombinations 0.28 eV (22%) too high. In rev-vdW-DF2, 29 differences between them of over 0.2 eV (0.87 on average) were 58% off, and 86% had the right sign. So rev-vdW-DF2 missed our pass mark (0.2 eV and 25%, with differences under 50% off and 85% right in sign). RPBE met it. Trends between faces are barely tested. No measured case had a halogen, a precursor or a large ligand, or was on Mo or a silicide.", "In all 26 whole reactions that were checked against tabulated enthalpies (of metal halides, carbonyls and RuO₄), all four methods put the way from the gaseous precursor to the film too far uphill, by a mean 1.6 to 1.9 eV a molecule (47% to 57% of the mean size). Their spread doesn't show this error, and how it's shared among the steps is unknown.", "A random 162 steps were searched again on PET-MAD alone, about three times as hard and from another seed. In rev-vdW-DF2 its top was over 0.1 eV lower (about 14% of a typical barrier) in 24, and that much higher in 11. Only 10 of the lower ones were converged saddles that lead to the products, and those were at most 0.5 eV lower.", "As a test of the program alone, VASP made r²SCAN+rVV10 single points on the same structures for 1099 steps of smaller fragments without spin. Its barriers differed from our DFT code's by a mean 0.004 eV (0.6% of their mean size), and by at most 0.03."], "outcome": "The top is a saddle that was converged on DFT's forces, with a negative curvature along its mode. DFT relaxations from its two sides gave the structures before and after it. Those could stop at 0.05 eV/Å, so either may be a shelf and no true minimum.", "top_above_the_reactants_eV": {"rev-vdW-DF2": 0.74, "r²SCAN+rVV10": 0.83, "optB88-vdW": 0.74, "RPBE": 0.7, "range": "0.13 eV, 17% of their mean size (0.09 eV without RPBE)"}, "reaction_energy_eV": {"rev-vdW-DF2": 0.22, "r²SCAN+rVV10": 0.26, "optB88-vdW": 0.23, "RPBE": 0.28, "range": "0.06 eV, 24% of their mean size (0.04 eV without RPBE)", "signs": "agree"}, "rates": {"about": "By transition-state theory, at kT/h over the highest in free energy of the top and the two sides, with no tunnelling, diffusion or count of equivalent paths. Where two fragments meet, a constant is per site, and is to be multiplied by both coverages. The adsorbate's atoms vibrate harmonically on a rigid slab, with imaginary modes and those under 50 cm⁻¹ raised to that, which understates the entropy of what is loosely bound.", "°C": [200, 300, 400], "forward": {"rev-vdW-DF2_zero_point_change_to_the_top_eV": -0.04, "rev-vdW-DF2_prefactor_over_the_top_at_300_°C_per_s": "1.3e+13", "log10_rate_constant_per_s": {"rev-vdW-DF2": [5.6, 7.0, 7.9], "r²SCAN+rVV10": [4.6, 6.2, 7.2], "optB88-vdW": [5.6, 7.0, 7.9], "RPBE": [6.1, 7.3, 8.2], "range": [1.5, 1.1, 1.0], "range_without_RPBE": [1.0, 0.8, 0.7]}}, "backward": {"rev-vdW-DF2_zero_point_change_to_the_top_eV": -0.03, "rev-vdW-DF2_prefactor_over_the_top_at_300_°C_per_s": "9.4e+12", "log10_rate_constant_per_s": {"rev-vdW-DF2": [7.7, 8.6, 9.3], "r²SCAN+rVV10": [7.2, 8.2, 8.9], "optB88-vdW": [7.8, 8.8, 9.4], "RPBE": [8.8, 9.6, 10.1], "range": [1.6, 1.4, 1.2], "range_without_RPBE": [0.6, 0.6, 0.5]}}}, "in_rev-vdW-DF2": {"apart": {"AlH(N(CH3)2)*": "Al to 4 Al and 1 Ti; N to 1 Al", "AlH*": "Al to 4 Al and 1 Ti", "N(CH3)2*": "N to 2 Al"}, "along_the_path": {"before": {"eV_against_the_top_on_the_structures_mesh": -0.73, "parting_Al1–N6_Å": 2.0, "bonded": "Al to 4 Al and 1 Ti; N to 1 Al"}, "top": {"eV_against_the_top_on_the_structures_mesh": 0.0, "parting_Al1–N6_Å": 3.31, "bonded": "Al to 4 Al and 1 Ti; N to 1 Al"}, "after": {"eV_against_the_top_on_the_structures_mesh": -0.52, "parting_Al1–N6_Å": 3.93, "bonded": "Al to 4 Al and 1 Ti; N to 2 Al"}}, "at_the_top": {"bonds_to_the_slab_Å": {"Al1–Ti(s)": [2.58], "Al1–Al(s)": [2.7, 2.72, 2.96, 2.98], "N6–Al(s)": [1.87]}, "own_bonds_Å": {"C2–N6": 1.45, "N6–C7": 1.46, "Al1–H11": 1.6}, "bader_charge_e": -0.95, "bader_charges_e": {"Al1": 0.49, "C2": 0.34, "N6": -1.36, "C7": 0.32}, "work_function_eV": {"clean": 4.29, "with_it": 4.25}, "d_band_centre_of_the_bonded_atoms_when_clean_eV": 1.13, "largest_move_of_a_slab_atom_Å": 0.25, "wavenumbers_cm-1": "67i 74 84 110 136 200 215 227 259 274 284 380 440 491 936 1037 1063 1106 1137 1223 1383 1404 1412 1423 1434 1454 1835 2855 2859 2887 2896 2974 2975", "structure_Å": "Al1 0.00 0.00 1.20; C2 3.33 -2.15 2.86; H3 3.08 -1.46 3.69; H4 3.68 -3.09 3.31; H5 4.16 -1.71 2.29; N6 2.18 -2.37 2.00; C7 1.07 -2.94 2.75; H8 0.20 -3.11 2.10; H9 0.76 -2.27 3.58; H10 1.35 -3.92 3.20; H11 -0.02 0.11 2.80; Ti(s) 0.08 -0.41 -1.34; Al(s) -2.07 -1.77 -0.01; Al(s) 2.15 -1.80 0.22; Al(s) -2.20 1.01 -0.01; Al(s) 2.21 1.03 -0.02"}}, "run_times": ["a search for a fragment's poses with the learned potential PET-MAD (95 atoms): 802 s on 16 vCPUs (AMD EPYC).", "a search for a step's saddles with the learned potential PET-MAD (95 atoms): 1,441 s on 16 vCPUs (AMD EPYC).", "rev-vdW-DF2 search for a saddle and its ends in our DFT code, with the learned potential PET-MAD choosing the steps (95 atoms): 489 s on 16 vCPUs (AMD EPYC).", "rev-vdW-DF2 relaxation of a slab in our DFT code (84 atoms): 24 s on 16 vCPUs (AMD EPYC).", "rev-vdW-DF2 single point on a slab in our DFT code, with a search for lower electronic states, 3 runs (84 to 95 atoms): 22 to 315 s each on 16 vCPUs (AMD EPYC).", "r²SCAN+rVV10 single point on a slab in our DFT code, with a search for lower electronic states, 2 runs (84 to 95 atoms): 85 to 320 s each on 16 vCPUs (AMD EPYC, Intel Xeon).", "optB88-vdW single point on a slab in our DFT code, with a search for lower electronic states, 2 runs (84 to 95 atoms): 35 to 81 s each on 16 vCPUs (AMD EPYC, Intel Xeon).", "RPBE single point on a slab in our DFT code, with a search for lower electronic states, 2 runs (84 to 95 atoms): 26 to 130 s each on 16 vCPUs (AMD EPYC, Intel Xeon).", "searches for saddles and their ends with a learned potential, and not DFT (95 atoms): 13 s on one shared H100.", "rev-vdW-DF2 force constants of an adsorbate by finite differences in our DFT code, 2 runs (95 atoms): 539 to 646 s each on 16 vCPUs (AMD EPYC)."]}